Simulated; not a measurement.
{"formula": "Cs2Pr2NpSe6", "space_group": "C2/m", "property": "relaxed structure and formation energy", "method": {"name": "r²SCAN+rVV10", "program": "Our DFT code, and our DFT code for spin–orbit coupling", "known_error": "On compounds of Pa to Cm in our tests, with or without rVV10, it missed over 50 measured formation enthalpies by 0.07 to 0.08 eV per atom and 147 volumes by 2.2% on average."}, "notes": ["A learned potential took the relaxation's first steps, and DFT finished it. No distortion of lower symmetry was looked for, except any that an order of spins or orbitals brings, so the crystal may be unstable against one.", "The values with spin–orbit coupling rest on a further run, with no atom moved and the spins started along c. All the others leave it out. With Pa to Cm we haven't tested the coupling's effect on the formation energy against measurement, and it can differ much between functionals and between programs.", "The hull is built from a list of measured and predicted phases of these elements, in the same method. Most of those were relaxed by a learned potential and then loosely by DFT, which in a few left the potential's cell as it was.", "A label such as Se1 counts that element's sites, in the structure's order.", "The formation energy is relative to bcc Cs, double hcp Pr, α-Np and trigonal Se.", "Our list of phases has no other structure of this formula, so none was compared.", "Pr is calculated as trivalent, with its 4f electrons held in the core, so their moment and levels are left out. Its PAW file is pslibrary's, regenerated with an added f projector that was set by agreement with VASP.", "A partly filled 5f shell has several states in r²SCAN, and a calculation can end in one that is up to 0.1 eV per atom above the lowest, with another gap and another ranking of the magnetic orders.", "The moments on neptunium are the spins alone, without the orbital moment, which opposes the spin and is usually as large or larger. The real moments on neptunium, and their order, may be quite different, or they may vanish.", "Neptunium has no stable isotope, so this crystal is radioactive.", "With spin–orbit coupling a gap in r²SCAN+rVV10 is usually too narrow, so it needn't be nearer the real one than the gap without.", "r²SCAN+rVV10 can choose the wrong magnetic order, or give one to a crystal that really has none."], "structure": {"cell": {"a": 7.436, "b": 12.817, "c": 8.838, "beta": 106.79}, "sites": [["Cs", "4g", 0, 0.1711, 0], ["Pr", "4h", 0, 0.3336, 0.5], ["Np", "2c", 0, 0, 0.5], ["Se", "4i", 0.2529, 0, 0.313], ["Se", "8j", 0.2239, 0.1593, 0.6876]], "relaxed_in": "r²SCAN+rVV10", "before_relaxation": {"source": "a calculated one from the Alexandria database", "space_group": "C2/m", "cell": {"a": 7.51, "b": 12.933, "c": 8.955, "beta": 106.73}, "sites": [["Cs", "4g", 0, 0.1706, 0], ["Pr", "4h", 0, 0.3336, 0.5], ["Np", "2c", 0, 0, 0.5], ["Se", "4i", 0.253, 0, 0.3158], ["Se", "8j", 0.2224, 0.1595, 0.6848]]}}, "values": {"formation_energy_eV_per_atom": -1.905, "energy_above_hull_meV_per_atom": 15, "band_gap_eV": 1.4, "gap_is_direct": true, "least_direct_gap_eV": 1.4, "density_g_per_cm3": 5.18, "volume_Å3_per_atom": 36.66, "magnetic_order_without_4f_moments": "antiferromagnetic", "kind_of_order_is_decided_in_this_method": true, "net_moment_without_4f_moments_μB_per_formula_unit": 0.0, "formation_energy_with_spin_orbit_eV_per_atom": -1.903, "band_gap_with_spin_orbit_eV": 1.24, "dimensions_of_bonding": 3, "is_polar": false, "nearest_neighbours_Å": {"Np–Se": 2.84, "Pr–Se": 2.98, "Cs–Se": 3.6}, "neighbours": {"Cs": "6 Se (2 at 3.60, 2 at 3.62 and 2 at 3.65 Å)", "Pr": "6 Se (2 at 2.98 and 4 at 2.99 Å) [PrSe₆ octahedron, angles 83 to 95°]", "Np": "6 Se (2 at 2.84 and 4 at 2.85 Å) [NpSe₆ octahedron]", "Se1": "1 Np at 2.84 Å, 2 Pr at 2.98 Å and 2 Cs at 3.60 Å", "Se2": "1 Np at 2.85 Å, 2 Pr at 2.99 Å and 2 Cs at 3.62 and 3.65 Å"}, "lowest_mixture_of_other_formulas": [{"formula": "CsPrSe2", "space_group": "P6_3/mmc", "share_of_atoms": 0.727, "formation_energy_eV_per_atom": -2.025, "structure_is_by_analogy": true}, {"formula": "NpSe2", "space_group": "Pbcm", "share_of_atoms": 0.273, "formation_energy_eV_per_atom": -1.643, "structure_is_by_analogy": true}], "energy_above_that_mixture_meV_per_atom": 15}, "notes_on_the_results": {"notes": ["Through its 6 Se, Pr shares edges with 3 Pr and 3 Np. Through its 6 Se, Np shares edges with 6 Pr. That count leaves out Cs.", "Formation energies here have false steps from one lanthanide to the next. The energy above the hull mostly cancels these steps. These calculations overstate the lanthanides' contraction. In our r²SCAN tests against measured cells, insulators' volumes were typically 2% too large with Pr or Nd and 1 to 2% too small with Dy to Tm, against 0.5% too large with Y, La or Lu.", "Its gap is called direct or indirect in the zone of the magnetic cell, which is twice as large as the crystal's primitive cell and folds its bands. r²SCAN puts the filled 5f levels of neptunium too high and the empty ones too low, so the real gap may be much wider than r²SCAN's.", "The earlier builds can't add it with PAW files that hold 4f electrons in the core. The runs started from the ground state's moments, but not from its filling of the f orbitals, and may have ended in another. The two runs' gaps are 1.31 eV with the coupling and 1.48 eV without it, and the gap that is given adds that change to the ground state's own. The run with the coupling was started afresh, and also from the state without it. The starts ended within 0.1 meV per atom of each other, and the first is given."]}, "run_times": {"relaxation_and_ground_state": ["The learned potential PET-OMat, first guess at the structure, which DFT may not use (11 atoms): 9 s on 4 vCPUs (AMD EPYC).", "Our DFT code, r²SCAN+rVV10 single point, 6 runs (11 atoms, spin-polarised): from 63 s (24 k-points, light settings) to 2.3 min (3×3×3 k-mesh) on 4 vCPUs (Intel Xeon), summing to 9.2 min.", "Our DFT code, r²SCAN+rVV10 single point, 5 runs (22 atoms, spin-polarised, light settings): from 33 s (12 k-points) to 1.8 min (18 k-points) on 16 vCPUs, summing to 5.1 min.", "Our DFT code, r²SCAN+rVV10 relaxation, 4 runs (spin-polarised): from 1.7 min (11 atoms, 3×3×3 k-mesh, 7 steps) to 4.4 min (22 atoms, 48 k-points, 2 steps) on 16 vCPUs (Intel Xeon), summing to 12 min.", "Our DFT code, r²SCAN+rVV10 single point with band energies, 2 runs (22 atoms, 48 k-points, spin-polarised): 4.0 min (bands at 68 k-points) and 5.4 min (bands at 7 k-points) on 16 vCPUs (Intel Xeon).", "Our DFT code, r²SCAN+rVV10 single point with band energies (22 atoms, 8 k-points, bands at 10 k-points, spin-polarised): 53 s on 16 vCPUs (Intel Xeon).", "Our DFT code, r²SCAN+rVV10+SOC single point with band energies, 2 runs (22 atoms, 8 k-points, bands at 10 k-points, with a search for the band edges over many further k-points): 2.1 min and 2.1 min (after an SCF without the coupling) on 16 vCPUs (Intel Xeon).", "Together these used 9.0 vCPU-hours."]}}